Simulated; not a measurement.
{"series": "on α-cristobalite SiO₂(101) with 4.9 single silanols per nm²: first ZrCp(NMe₂)₃ binds at O–H and loses NMe₂ as HNMe₂; and in this step the radical R takes a hydrogen from the grafted group's NMe₂", "what_changes": "the radical R", "about": "These values are gathered from the members' own records, and the series may have further members that aren't given here. A pair of members is compared in the methods that have both. The methods disagree on it if two put it in opposite orders, each by more than any stated margin, and it's otherwise too close to tell if one is within that margin. Signs are counted likewise. A percentage is null where the mean size is within the margin. Agreement between methods doesn't show that they're right.", "quantities": [{"quantity": "the barrier from the lowest earlier minimum on the surface to the saddle, in eV", "methods_and_checks": ["Plane-wave PAW DFT on slabs in VASP 6.6.1, with no zero-point terms. A learned potential proposed the structures, r²SCAN+rVV10 converged them, and any other method is a single point on those. This sort of step hasn't been checked against measurements. Where 17 of our saddles' energies from the gas were set against experiments, mostly for small molecules on silicon and metals, r²SCAN+rVV10 was off by 0.38 eV on average (70% of their mean size), and too low in 16. On the same structures the error was 0.30 eV (55%) in rev-vdW-DF2, 0.28 eV (51%) in RPBE. These checks, and any counts of repeated searches, are from calculations in our DFT code, another code. On our DFT code's structures for 81 cases, VASP's barriers and energies differed from that code's by a mean 0.016 eV in r²SCAN+rVV10 (1.4% of their mean size), by 0.009 eV or less in HSE06-D3(BJ) and RPBE (under 1%), and by 0.031 eV in rev-vdW-DF2 (3%). In the 38 quickest of 64 cases that were repeated whole, r²SCAN+rVV10's values differed by a median 0.013 eV (1%). But three of those searches ended with another path or site, and had values up to fourfold, or 1.5 eV, apart. RPBE has no dispersion term, so can put a state that dispersion binds, as it does a large adsorbed molecule, far too high. The methods' agreement is therefore also counted without it."], "members": [{"member": "H", "note": "Its radical was aimed by rule, with no wider search.", "r²SCAN+rVV10": 0.0, "HSE06-D3(BJ)": 0.02, "rev-vdW-DF2": -0.03, "RPBE": -0.03}, {"member": "NH₂", "note": "Its own record lists a doubt. Its radical was aimed by rule, with no wider search. It takes a hydrogen bond from an OH neither at the path's start nor at its top saddle.", "r²SCAN+rVV10": 0.04, "HSE06-D3(BJ)": 0.1, "rev-vdW-DF2": -0.06, "RPBE": 0.03}, {"member": "O", "note": "No path was found."}, {"member": "OH", "note": "No path was found."}], "agreement": {"margin": 0.03, "all methods but RPBE": {"on_each_member's_sign": {"agree": 0, "disagree": 1, "too_close_to_tell": 1}, "on_each_pair's_order": {"agree": 0, "disagree": 0, "too_close_to_tell": 1}}, "all methods": {"on_each_member's_sign": {"agree": 0, "disagree": 1, "too_close_to_tell": 1}, "on_each_pair's_order": {"agree": 0, "disagree": 0, "too_close_to_tell": 1}}, "HSE06-D3(BJ) against r²SCAN+rVV10": {"on_each_member's_sign": {"agree": 1, "disagree": 0, "too_close_to_tell": 1}, "on_each_pair's_order": {"agree": 1, "disagree": 0}, "mean_difference": 0.04, "mean_absolute_difference_as_percent_of_the_mean_size": null, "mean_absolute_difference_in_changes_between_members_as_percent_of_their_mean_size": 100.0}, "rev-vdW-DF2 against r²SCAN+rVV10": {"on_each_member's_sign": {"agree": 0, "disagree": 1, "too_close_to_tell": 1}, "on_each_pair's_order": {"agree": 0, "disagree": 0, "too_close_to_tell": 1}, "mean_difference": -0.065, "mean_absolute_difference_as_percent_of_the_mean_size": null, "mean_absolute_difference_in_changes_between_members_as_percent_of_their_mean_size": 175.0}, "RPBE against r²SCAN+rVV10": {"on_each_member's_sign": {"agree": 0, "disagree": 0, "too_close_to_tell": 2}, "on_each_pair's_order": {"agree": 1, "disagree": 0}, "mean_difference": -0.02, "mean_absolute_difference_as_percent_of_the_mean_size": null, "mean_absolute_difference_in_changes_between_members_as_percent_of_their_mean_size": 50.0}}}, {"quantity": "the largest rise on the whole way from the reactants to the products, any desorption included, in eV", "methods_and_checks": ["Plane-wave PAW DFT on slabs in VASP 6.6.1, with no zero-point terms. A learned potential proposed the structures, r²SCAN+rVV10 converged them, and any other method is a single point on those. This sort of step hasn't been checked against measurements. Where 17 of our saddles' energies from the gas were set against experiments, mostly for small molecules on silicon and metals, r²SCAN+rVV10 was off by 0.38 eV on average (70% of their mean size), and too low in 16. On the same structures the error was 0.30 eV (55%) in rev-vdW-DF2, 0.28 eV (51%) in RPBE. These checks, and any counts of repeated searches, are from calculations in our DFT code, another code. On our DFT code's structures for 81 cases, VASP's barriers and energies differed from that code's by a mean 0.016 eV in r²SCAN+rVV10 (1.4% of their mean size), by 0.009 eV or less in HSE06-D3(BJ) and RPBE (under 1%), and by 0.031 eV in rev-vdW-DF2 (3%). In the 38 quickest of 64 cases that were repeated whole, r²SCAN+rVV10's values differed by a median 0.013 eV (1%). But three of those searches ended with another path or site, and had values up to fourfold, or 1.5 eV, apart. RPBE has no dispersion term, so can put a state that dispersion binds, as it does a large adsorbed molecule, far too high. The methods' agreement is therefore also counted without it."], "members": [{"member": "H", "note": "Its radical was aimed by rule, with no wider search.", "r²SCAN+rVV10": 0.05, "HSE06-D3(BJ)": 0.08, "rev-vdW-DF2": 0.05, "RPBE": 0.04}, {"member": "NH₂", "note": "Its own record lists a doubt. Its radical was aimed by rule, with no wider search. It takes a hydrogen bond from an OH neither at the path's start nor at its top saddle.", "r²SCAN+rVV10": 0.69, "HSE06-D3(BJ)": 0.67, "rev-vdW-DF2": 0.65, "RPBE": 0.28}, {"member": "O", "note": "No path was found."}, {"member": "OH", "note": "No path was found."}], "agreement": {"margin": 0.03, "all methods but RPBE": {"on_each_member's_sign": {"agree": 2, "disagree": 0}, "on_each_pair's_order": {"agree": 1, "disagree": 0}}, "all methods": {"on_each_member's_sign": {"agree": 2, "disagree": 0}, "on_each_pair's_order": {"agree": 1, "disagree": 0}}, "HSE06-D3(BJ) against r²SCAN+rVV10": {"on_each_member's_sign": {"agree": 2, "disagree": 0}, "on_each_pair's_order": {"agree": 1, "disagree": 0}, "mean_difference": 0.005, "mean_absolute_difference_as_percent_of_the_mean_size": 6.8, "mean_absolute_difference_in_changes_between_members_as_percent_of_their_mean_size": 7.8}, "rev-vdW-DF2 against r²SCAN+rVV10": {"on_each_member's_sign": {"agree": 2, "disagree": 0}, "on_each_pair's_order": {"agree": 1, "disagree": 0}, "mean_difference": -0.02, "mean_absolute_difference_as_percent_of_the_mean_size": 5.4, "mean_absolute_difference_in_changes_between_members_as_percent_of_their_mean_size": 6.2}, "RPBE against r²SCAN+rVV10": {"on_each_member's_sign": {"agree": 2, "disagree": 0}, "on_each_pair's_order": {"agree": 1, "disagree": 0}, "mean_difference": -0.21, "mean_absolute_difference_as_percent_of_the_mean_size": 56.8, "mean_absolute_difference_in_changes_between_members_as_percent_of_their_mean_size": 62.5}}}, {"quantity": "the saddle's energy from the gas, in eV", "methods_and_checks": ["Plane-wave PAW DFT on slabs in VASP 6.6.1, with no zero-point terms. A learned potential proposed the structures, r²SCAN+rVV10 converged them, and any other method is a single point on those. This sort of step hasn't been checked against measurements. Where 17 of our saddles' energies from the gas were set against experiments, mostly for small molecules on silicon and metals, r²SCAN+rVV10 was off by 0.38 eV on average (70% of their mean size), and too low in 16. On the same structures the error was 0.30 eV (55%) in rev-vdW-DF2, 0.28 eV (51%) in RPBE. These checks, and any counts of repeated searches, are from calculations in our DFT code, another code. On our DFT code's structures for 81 cases, VASP's barriers and energies differed from that code's by a mean 0.016 eV in r²SCAN+rVV10 (1.4% of their mean size), by 0.009 eV or less in HSE06-D3(BJ) and RPBE (under 1%), and by 0.031 eV in rev-vdW-DF2 (3%). In the 38 quickest of 64 cases that were repeated whole, r²SCAN+rVV10's values differed by a median 0.013 eV (1%). But three of those searches ended with another path or site, and had values up to fourfold, or 1.5 eV, apart. RPBE has no dispersion term, so can put a state that dispersion binds, as it does a large adsorbed molecule, far too high. The methods' agreement is therefore also counted without it."], "members": [{"member": "H", "note": "Its radical was aimed by rule, with no wider search.", "r²SCAN+rVV10": -0.07, "HSE06-D3(BJ)": 0.08, "rev-vdW-DF2": -0.14, "RPBE": 0.02}, {"member": "NH₂", "note": "Its own record lists a doubt. Its radical was aimed by rule, with no wider search. It takes a hydrogen bond from an OH neither at the path's start nor at its top saddle.", "r²SCAN+rVV10": -0.17, "HSE06-D3(BJ)": -0.09, "rev-vdW-DF2": -0.33, "RPBE": -0.04}, {"member": "O", "note": "No path was found."}, {"member": "OH", "note": "No path was found."}], "agreement": {"margin": 0.03, "all methods but RPBE": {"on_each_member's_sign": {"agree": 1, "disagree": 1}, "on_each_pair's_order": {"agree": 1, "disagree": 0}}, "all methods": {"on_each_member's_sign": {"agree": 1, "disagree": 1}, "on_each_pair's_order": {"agree": 1, "disagree": 0}}, "HSE06-D3(BJ) against r²SCAN+rVV10": {"on_each_member's_sign": {"agree": 1, "disagree": 1}, "on_each_pair's_order": {"agree": 1, "disagree": 0}, "mean_difference": 0.115, "mean_absolute_difference_as_percent_of_the_mean_size": 95.8, "mean_absolute_difference_in_changes_between_members_as_percent_of_their_mean_size": 70.0}, "rev-vdW-DF2 against r²SCAN+rVV10": {"on_each_member's_sign": {"agree": 2, "disagree": 0}, "on_each_pair's_order": {"agree": 1, "disagree": 0}, "mean_difference": -0.115, "mean_absolute_difference_as_percent_of_the_mean_size": 95.8, "mean_absolute_difference_in_changes_between_members_as_percent_of_their_mean_size": 90.0}, "RPBE against r²SCAN+rVV10": {"on_each_member's_sign": {"agree": 1, "disagree": 0, "too_close_to_tell": 1}, "on_each_pair's_order": {"agree": 1, "disagree": 0}, "mean_difference": 0.11, "mean_absolute_difference_as_percent_of_the_mean_size": 91.7, "mean_absolute_difference_in_changes_between_members_as_percent_of_their_mean_size": 40.0}}}, {"quantity": "the adsorption energy, in eV", "methods_and_checks": ["Plane-wave PAW DFT on slabs in VASP 6.6.1, with no zero-point terms. A learned potential proposed the structures, r²SCAN+rVV10 converged them, and any other method is a single point on those. This sort of step hasn't been checked against measurements. Where 17 of our saddles' energies from the gas were set against experiments, mostly for small molecules on silicon and metals, r²SCAN+rVV10 was off by 0.38 eV on average (70% of their mean size), and too low in 16. On the same structures the error was 0.30 eV (55%) in rev-vdW-DF2, 0.28 eV (51%) in RPBE. These checks, and any counts of repeated searches, are from calculations in our DFT code, another code. On our DFT code's structures for 81 cases, VASP's barriers and energies differed from that code's by a mean 0.016 eV in r²SCAN+rVV10 (1.4% of their mean size), by 0.009 eV or less in HSE06-D3(BJ) and RPBE (under 1%), and by 0.031 eV in rev-vdW-DF2 (3%). In the 38 quickest of 64 cases that were repeated whole, r²SCAN+rVV10's values differed by a median 0.013 eV (1%). But three of those searches ended with another path or site, and had values up to fourfold, or 1.5 eV, apart. RPBE has no dispersion term, so can put a state that dispersion binds, as it does a large adsorbed molecule, far too high. The methods' agreement is therefore also counted without it."], "members": [{"member": "H", "note": "Its radical was aimed by rule, with no wider search.", "r²SCAN+rVV10": -0.08, "HSE06-D3(BJ)": 0.06, "rev-vdW-DF2": -0.11, "RPBE": 0.04}, {"member": "NH₂", "note": "Its own record lists a doubt. Its radical was aimed by rule, with no wider search. It takes a hydrogen bond from an OH neither at the path's start nor at its top saddle.", "r²SCAN+rVV10": -0.21, "HSE06-D3(BJ)": -0.19, "rev-vdW-DF2": -0.27, "RPBE": -0.07}], "agreement": {"margin": 0.03, "all methods but RPBE": {"on_each_member's_sign": {"agree": 1, "disagree": 1}, "on_each_pair's_order": {"agree": 1, "disagree": 0}}, "all methods": {"on_each_member's_sign": {"agree": 1, "disagree": 1}, "on_each_pair's_order": {"agree": 1, "disagree": 0}}, "HSE06-D3(BJ) against r²SCAN+rVV10": {"on_each_member's_sign": {"agree": 1, "disagree": 1}, "on_each_pair's_order": {"agree": 1, "disagree": 0}, "mean_difference": 0.08, "mean_absolute_difference_as_percent_of_the_mean_size": 55.2, "mean_absolute_difference_in_changes_between_members_as_percent_of_their_mean_size": 92.3}, "rev-vdW-DF2 against r²SCAN+rVV10": {"on_each_member's_sign": {"agree": 2, "disagree": 0}, "on_each_pair's_order": {"agree": 1, "disagree": 0}, "mean_difference": -0.045, "mean_absolute_difference_as_percent_of_the_mean_size": 31.0, "mean_absolute_difference_in_changes_between_members_as_percent_of_their_mean_size": 23.1}, "RPBE against r²SCAN+rVV10": {"on_each_member's_sign": {"agree": 1, "disagree": 1}, "on_each_pair's_order": {"agree": 1, "disagree": 0}, "mean_difference": 0.13, "mean_absolute_difference_as_percent_of_the_mean_size": 89.7, "mean_absolute_difference_in_changes_between_members_as_percent_of_their_mean_size": 15.4}}}, {"quantity": "the reaction energy, in eV", "methods_and_checks": ["Plane-wave PAW DFT on slabs in VASP 6.6.1, with no zero-point terms. A learned potential proposed the structures, r²SCAN+rVV10 converged them, and any other method is a single point on those. This sort of step hasn't been checked against measurements. Where 17 of our saddles' energies from the gas were set against experiments, mostly for small molecules on silicon and metals, r²SCAN+rVV10 was off by 0.38 eV on average (70% of their mean size), and too low in 16. On the same structures the error was 0.30 eV (55%) in rev-vdW-DF2, 0.28 eV (51%) in RPBE. These checks, and any counts of repeated searches, are from calculations in our DFT code, another code. On our DFT code's structures for 81 cases, VASP's barriers and energies differed from that code's by a mean 0.016 eV in r²SCAN+rVV10 (1.4% of their mean size), by 0.009 eV or less in HSE06-D3(BJ) and RPBE (under 1%), and by 0.031 eV in rev-vdW-DF2 (3%). In the 38 quickest of 64 cases that were repeated whole, r²SCAN+rVV10's values differed by a median 0.013 eV (1%). But three of those searches ended with another path or site, and had values up to fourfold, or 1.5 eV, apart. RPBE has no dispersion term, so can put a state that dispersion binds, as it does a large adsorbed molecule, far too high. The methods' agreement is therefore also counted without it."], "members": [{"member": "H", "note": "Its radical was aimed by rule, with no wider search.", "r²SCAN+rVV10": -0.74, "HSE06-D3(BJ)": -0.55, "rev-vdW-DF2": -0.85, "RPBE": -0.8}, {"member": "NH₂", "note": "Its own record lists a doubt. Its radical was aimed by rule, with no wider search. It takes a hydrogen bond from an OH neither at the path's start nor at its top saddle.", "r²SCAN+rVV10": -0.88, "HSE06-D3(BJ)": -0.87, "rev-vdW-DF2": -1.02, "RPBE": -1.0}, {"member": "O", "r²SCAN+rVV10": -0.72, "HSE06-D3(BJ)": -0.55, "rev-vdW-DF2": -0.77, "RPBE": -0.77}, {"member": "OH", "r²SCAN+rVV10": -1.28, "HSE06-D3(BJ)": -1.24, "rev-vdW-DF2": -1.45, "RPBE": -1.37}], "agreement": {"margin": 0.03, "all methods but RPBE": {"on_each_member's_sign": {"agree": 4, "disagree": 0}, "on_each_pair's_order": {"agree": 5, "disagree": 0, "too_close_to_tell": 1}}, "all methods": {"on_each_member's_sign": {"agree": 4, "disagree": 0}, "on_each_pair's_order": {"agree": 5, "disagree": 0, "too_close_to_tell": 1}}, "HSE06-D3(BJ) against r²SCAN+rVV10": {"on_each_member's_sign": {"agree": 4, "disagree": 0}, "on_each_pair's_order": {"agree": 5, "disagree": 0, "too_close_to_tell": 1}, "mean_difference": 0.102, "mean_absolute_difference_as_percent_of_the_mean_size": 11.3, "mean_absolute_difference_in_changes_between_members_as_percent_of_their_mean_size": 36.8}, "rev-vdW-DF2 against r²SCAN+rVV10": {"on_each_member's_sign": {"agree": 4, "disagree": 0}, "on_each_pair's_order": {"agree": 5, "disagree": 0, "too_close_to_tell": 1}, "mean_difference": -0.117, "mean_absolute_difference_as_percent_of_the_mean_size": 13.0, "mean_absolute_difference_in_changes_between_members_as_percent_of_their_mean_size": 21.4}, "RPBE against r²SCAN+rVV10": {"on_each_member's_sign": {"agree": 4, "disagree": 0}, "on_each_pair's_order": {"agree": 5, "disagree": 0, "too_close_to_tell": 1}, "mean_difference": -0.08, "mean_absolute_difference_as_percent_of_the_mean_size": 8.8, "mean_absolute_difference_in_changes_between_members_as_percent_of_their_mean_size": 13.2}}}]}